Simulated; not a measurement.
{"formula": "Ca2AgOsO6", "space_group": "R3", "property": "electric field gradients and quadrupole couplings", "method": {"name": "r²SCAN", "program": "dft", "known_error": "These runs use the DFT code's usual PAW data, as the ground state did."}, "notes": ["The gradients are for atoms at rest. Vzz is the tensor's principal value of largest size. A coupling is the size of eQVzz/h, for the isotope's tabulated quadrupole moment Q (Stone, IAEA, INDC(NDS)-0833, 2021). A site's number counts its element's sites in the structure's order.", "Spin–orbit coupling is left out, which can move the gradients at and beside Os. In our tests it moved some heavy elements' by next to nothing, and Bi's in Bi₂Se₃ by over half.", "We haven't compared a gradient at Os with measurement, so the known error doesn't cover it.", "The gradients are those of the magnetic state, whose order, uneven filling of the orbitals or slight distortion can give a site a gradient or an asymmetry that the structure's symmetry forbids. Where it makes a site's atoms differ, the largest is given. An NQR line leaves out the hyperfine field of that order, which would split it.", "The gradient at Os depends on how its open d shell is filled, which spin–orbit coupling, left out here, can change. In our tests on four salts of Fe with nearly degenerate d orbitals, the splittings were mostly 1.6 to 3 times too large.", "The remaining notes are on the crystal's structure and ground state.", "Without a U, r²SCAN can turn an insulating oxide or halide with moments into a metal.", "The magnetic orders were compared without spin–orbit coupling, which is strong on Os, and can change which is lowest.", "r²SCAN can give a metal moments that are too large, or that the real one lacks, and can choose the wrong order."], "caution": "The crystal's structure or ground state is in some doubt; see the notes after the results.", "structure": {"cell": {"a": 5.663, "c": 14.472}, "sites": [["Ag", "3a", 0, 0, 0], ["Ca", "3a", 0, 0, 0.2287], ["Ca", "3a", 0, 0, 0.7385], ["Os", "3a", 0, 0, 0.527], ["O", "9b", 0.0713, 0.3676, 0.1275], ["O", "9b", 0.0655, 0.6581, 0.2781]], "relaxed_in": "r²SCAN", "starting_structure": "a calculated one from the Alexandria database"}, "values": {"sites": {"Ag": {"Vzz_1e21_V_per_m2": 7.22, "asymmetry": 0.0}, "Ca1": {"Vzz_1e21_V_per_m2": 3.22, "asymmetry": 0.0, "isotope": "43Ca", "quadrupole_coupling_size_MHz": 3.18, "highest_NQR_line_MHz": 0.681}, "Ca2": {"Vzz_1e21_V_per_m2": 0.81, "asymmetry": 0.0, "isotope": "43Ca", "quadrupole_coupling_size_MHz": 0.802, "highest_NQR_line_MHz": 0.172}, "Os": {"Vzz_1e21_V_per_m2": 9.75, "asymmetry": 0.0, "Vzz_axis": "along c", "isotope": "189Os", "quadrupole_coupling_size_MHz": 203, "highest_NQR_line_MHz": 101}, "O1": {"Vzz_1e21_V_per_m2": 4.36, "asymmetry": 0.57, "isotope": "17O", "quadrupole_coupling_size_MHz": 2.7, "highest_NQR_line_MHz": 0.766}, "O2": {"Vzz_1e21_V_per_m2": 7.38, "asymmetry": 0.43, "isotope": "17O", "quadrupole_coupling_size_MHz": 4.57, "highest_NQR_line_MHz": 1.33}}}, "ground_state": {"method": "r²SCAN", "program": "dft", "energy_above_hull_meV_per_atom": 14, "magnetic_order": "ferromagnetic"}, "notes_on_the_results": {"notes": ["By Löwdin's projections in the DFT code, Os's d orbitals hold 5.51 electrons, and dxy + dx²−y² − (dxz + dyz)/2 − dz² is +0.06, with z along the axis of Vzz. These counts move charge from anions to cations, so they compare only between sites with like neighbours, and to about 0.03 electron. A positive imbalance makes Vzz more positive, but uneven p orbitals, which aren't counted, often outweigh it.", "At Ag, Ca1, Ca2, O1 and O2, a coarser mesh of k-points may change the gradient by up to a quarter, or by 0.04 × 10²¹ V/m² where it is small.", "The remaining notes are on the crystal's structure and ground state.", "The crystal's relaxation moved far from the starting structure.", "The Os ions lie on a symmetry axis and, by a rough count from the net moment, may have their d level partly filled. Uniform strains that split it led to no clearly lower state, but no run started from a Jahn–Teller distortion that alternates from ion to ion. So r²SCAN could have missed a gap that needs such a distortion, or an order of the orbitals or charges."]}, "run_times": {"this_property": ["r²SCAN single point with electric field gradients (10 atoms, 15×15×15 k-mesh, spin-polarised): 3.8 min on 16 vCPUs (Intel Xeon).", "r²SCAN single point with electric field gradients on a coarser k-mesh as a check (10 atoms, 11×11×11 k-mesh, spin-polarised): 85 s on 16 vCPUs (Intel Xeon).", "r²SCAN single point (10 atoms, 784 k-points, spin-polarised): 45 s on 16 vCPUs (Intel Xeon).", "Together these used 96 vCPU-minutes."]}}